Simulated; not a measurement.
{"formula": "TlGaSe2", "space_group": "C2/c", "property": "the gap, split-off energies, and Rashba and valley splittings of an insulator", "method": {"name": "a study of the band edges with spin–orbit coupling, starting from the crystal as relaxed in r²SCAN+rVV10", "program": "dft", "settings": {"functional": "r2SCAN"}, "run_in": "r²SCAN with spin–orbit coupling", "as_run": ["The DFT code calculated the crystal again in r²SCAN with spin–orbit coupling, self-consistently and with no atom moved."], "in_general": "The DFT code finds the band edges self-consistently with spin–orbit coupling, on the ground state's structure. A Rashba or other linear coefficient is half the slope at which the spins' branches part, from where time reversal joins them. In r²SCAN, split-off energies lie typically 5% under the measurements in Carrier and Wei (arXiv:cond-mat/0403409). One giant Rashba splitting matches Sakano's photoemission (arXiv:1205.3005). The gaps are too narrow. The DFT code gives the levels and spins. Our own scripts take their differences and slopes, and take the crystal field out of a split-off energy by Hopfield's model."}, "notes": ["The DFT code calculated the crystal again in r²SCAN with spin–orbit coupling, self-consistently and with no atom moved.", "The crystal has an inversion, which with time reversal keeps every level twofold, so no band's spins are split."], "structure": {"cell": {"a": 10.753, "b": 10.746, "c": 15.628, "beta": 100.84}, "sites": [["Tl", "8f", 0.0471, 0.2002, 0.391], ["Tl", "8f", 0.2165, 0.4426, 0.119], ["Ga", "8f", 0.0999, 0.1839, 0.6622], ["Ga", "8f", 0.1475, 0.4311, 0.8405], ["Se", "4e", 0, 0.4337, 0.25], ["Se", "4e", 0, 0.9546, 0.25], ["Se", "8f", 0.0499, 0.306, 0.9361], ["Se", "8f", 0.2045, 0.0632, 0.5667], ["Se", "8f", 0.2391, 0.1936, 0.2469]], "relaxed_in": "r²SCAN+rVV10", "starting_structure": "a measured one from the Crystallography Open Database"}, "values": {"band_gap_with_spin–orbit_coupling_in_r²SCAN_in_eV": 1.33, "split-off_energy_of_the_valence_edge_in_r²SCAN_in_eV": null, "spin_splitting_at_the_valence_edge_in_r²SCAN_in_meV": 0, "linear_coefficient_of_the_valence_edge's_spin_splitting_in_r²SCAN_in_eV_Å": 0, "share_of_Rashba's_pattern_in_the_valence_edge's_spins_in_r²SCAN_in_%": 0, "share_of_the_valence_edge's_spins_on_one_axis_in_r²SCAN_in_%": null, "overall_share_of_the_valence_edge's_spins_on_one_axis_in_r²SCAN_in_%": null, "split-off_energy_of_the_conduction_edge_in_r²SCAN_in_eV": null, "spin_splitting_at_the_conduction_edge_in_r²SCAN_in_meV": 0, "linear_coefficient_of_the_conduction_edge's_spin_splitting_in_r²SCAN_in_eV_Å": 0, "share_of_Rashba's_pattern_in_the_conduction_edge's_spins_in_r²SCAN_in_%": 0, "share_of_the_conduction_edge's_spins_on_one_axis_in_r²SCAN_in_%": null, "overall_share_of_the_conduction_edge's_spins_on_one_axis_in_r²SCAN_in_%": null, "valley_splitting_of_the_valence_edge_in_r²SCAN_in_meV": 0}, "notes_on_the_results": {"notes": ["Band gap with the coupling: 1.33 eV, indirect, from Γ to a point near k = (0, 0.25, 0), against 1.57 eV without it. Here k is in the reciprocal axes of the conventional cell.", "Without the coupling, neither edge is a threefold level that lies clear of the other bands, so no split-off energy is given."]}, "run_times": {"this_calculation": ["r²SCAN single point (32 atoms, 16 k-points): 21 s on 4 vCPUs (AMD EPYC).", "r²SCAN single point (32 atoms, 48 k-points): 58 s on 16 vCPUs (Intel Xeon).", "r²SCAN single point with band energies, 4 runs (32 atoms, 16 k-points): from 14 s (bands at 9 k-points) to 56 s (bands at 52 k-points) on 16 vCPUs (AMD EPYC), summing to 2.0 min.", "r²SCAN+SOC single point with band energies (32 atoms, 16 k-points, with a search for the band edges over many further k-points): 54 s on 16 vCPUs (AMD EPYC).", "Together these used 64 vCPU-minutes."]}}